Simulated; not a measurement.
{"formula": "Rb3VSe4", "space_group": "I-43m", "property": "refractive index and optical absorption", "method": {"name": "r²SCAN+rVV10 by independent particles, moved to HSE06's gap, without excitons, local fields, phonons or spin–orbit coupling", "program": "dft", "known_error": "In our tests on 54 crystals with direct gaps over 1.2 eV, it missed the refractive index measured below the gap by 3% on average, while Abbe numbers were about a quarter too high, and absorption near the edge was often only half the measured."}, "notes": ["The onsets share the error of HSE06's gap. We have no test on such crystals, and in our tests on other compounds of early transition metals HSE06 was usually wider than the measured gap, mostly an edge of absorption, by 0.4 to 1.0 eV.", "The remaining notes are on the crystal's structure and ground state.", "The gap in r²SCAN+rVV10 is typically 20 to 30% too narrow, by our tests."], "caution": "Some of these results are doubtful; see the notes after them.", "structure": {"cell": {"a": 8.141}, "sites": [["Rb", "6b", 0, 0.5, 0.5], ["V", "2a", 0, 0, 0], ["Se", "8c", 0.1624, 0.1624, 0.1624]], "relaxed_in": "r²SCAN+rVV10", "starting_structure": "a calculated one, made by putting other elements into a structure from the Materials Project or the Crystallography Open Database and relaxing it with the learned potential PET-OMat"}, "values": {"refractive_index_at_long_wavelengths": 2.23, "electronic_permittivity": 4.96, "refractive_index_at_589_nm": 2.74, "abbe_number": null, "onset_of_direct_absorption_at_1_per_μm_eV": 2.11, "onset_above_band_gap_eV": 0.0, "onset_of_direct_absorption_at_10_per_μm_eV": 2.44, "direct_absorption_at_589_nm_per_μm": 0, "efficiency_of_an_ideal_solar_cell_0.5_μm_thick_by_direct_absorption_percent": 20.2}, "ground_state": {"method": "r²SCAN+rVV10", "program": "dft", "energy_above_hull_meV_per_atom": 66, "magnetic_order": "none"}, "notes_on_the_results": {"notes": ["Every transition is moved up by 0.66 eV, which makes the least direct gap 2.11 eV, as in HSE06. That is also its band gap.", "The transition across r²SCAN+rVV10's least direct gap, at H, is weak: its Kane energy 2|p|²/m is 0.68 eV, as a mean over polarisations. Several states lie at each end, and the Kane energy is summed over those at one end. The first transition at that point whose mean Kane energy is 1 eV or more lies 1.08 eV higher.", "Up to 9 eV, the mean ε₂, smoothed by 0.1 eV, has 7 peaks, of which the lowest in energy and the most prominent are 4.9 at 2.9 eV, 5.8 at 3.7 eV, 7.3 at 4.5 eV and 6.0 at 5.9 eV.", "The index rises by 0.2945 from 656 to 486 nm, for an Abbe number of 6.0, which doesn't count, since the crystal absorbs at or near those wavelengths.", "Sunlight (AM1.5G) offers 12.3 mA/cm² above the band gap of 2.11 eV, of which a film 500 nm thick on a mirror, with no reflection at its front, absorbs 12.1. With only the radiative loss of a perfect absorber with that gap, a film's efficiency would be 20.2%.", "Spin–orbit coupling, which is left out, narrows the band gap by 0.07 eV, and may move the onsets by as much. The absorption at 589 nm could then be much stronger.", "The remaining notes are on the crystal's structure and ground state.", "The crystal lies 66 meV per atom above another structure of this formula, one from Alexandria in space group Pnma."]}, "run_times": {"this_property": ["HSE06 single point (8 atoms, 4×4×4 k-mesh): 18 s on 16 vCPUs (Intel Xeon).", "r²SCAN+rVV10 single point with independent-particle optics (8 atoms, 4×4×4 k-mesh, 104 bands, k·p interpolation between the k-points): 32 s on 4 vCPUs (Intel Xeon).", "r²SCAN+rVV10 single point with independent-particle optics (8 atoms, 4×4×4 k-mesh, 1 k-point for the optics, 19 empty bands): 27 s on 4 vCPUs (Intel Xeon).", "Together these used 8.7 vCPU-minutes."]}}